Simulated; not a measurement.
{"title": "Ni dissolved in Pd₂Si", "series": ["Guests in Pd₂Si, between the sites", "Guests in Pd₂Si, on the Pd site", "Guests in Pd₂Si, on the Si site", "Ni in silicides, between the sites", "Ni in silicides, on a metal's site", "Ni in silicides, on a non-metal's site"], "method": "Plane-wave PAW DFT in our DFT code, in a neutral periodic cell of the ideal crystal, of fixed size, at 0 K, with no zero-point energy or spin–orbit coupling. The learned potential PET-OMat-S 1.0 proposed starting structures, and gives none of the values. r²SCAN relaxed them with quicker settings: a 2×2×2 k-mesh, a smearing of 0.2 eV, coarser grids, larger cores for a host's late metals, and plane waves that fade out around 390 eV. r²SCAN's energies are single points at those structures, on a 6×6×5 mesh (interpolated from a coarser one) with that cutoff at 510 eV and a search for lower electronic and magnetic states, and are extrapolated from a smearing of 0.1 eV to none. PBEsol, RPBE and optB86b-vdW gave single points on the coarse mesh, with spin only where r²SCAN has moments and with those structures stretched to each one's own lattice, and take r²SCAN's correction for the mesh.", "definitions": "A solution energy is that of putting one guest atom in the crystal, and is positive where that costs energy. The guest comes from face-centred cubic Ni, whose atoms' moments, in μB, are 0.7 in r²SCAN, 0.6 in PBEsol, 0.7 in RPBE and 0.6 in optB86b-vdW. A removed host atom goes to a reservoir at either of two limits. Each is where the host meets that pure element (face-centred cubic Pd; diamond-cubic Si) or, if that comes first, where the other element's vacancies cost nothing. Each method has its own limits, which are named as in r²SCAN. These are outer bounds, which ignore antisites, the host's other compounds and any that the guest would form. A relaxation volume is by how much the defect would swell the crystal at a fixed shape (which the bulk modulus also assumes), from the cell's pressure. The strain energy is roughly what that swelling would take off the solution energy, and hasn't been taken off. A route's highest saddle includes the making of any vacancy, and so is its activation energy in equilibrium, along its easiest direction. Routes and sites that aren't listed aren't compared, and may be lower.", "known_errors": "These solution energies haven't been checked against measurements. Interstitials' barriers in compounds haven't been checked against measurements. In compounds, activation energies were on average 51% off the measured ones, and 9 of 10 were too high. That misses our mark for the values. In tests, a final mesh 1.6 times as dense moved 9 solution energies by 0.03 eV on average (0.9% of their size, and 0.06 eV at most). Cells of twice the size moved 15 solution energies by 0.05 eV on average (1.4% of their size, and 0.19 eV at most). VASP in our DFT code's place moved 9 solution energies by 0.01 eV on average (0.3% of their size, and 0.03 eV at most).", "doubts": ["Some of these results are doubtful; see the notes after them."], "host": {"name": "Pd₂Si", "structure": "Fe₂P type", "space_group": "P-62m (189)", "r²SCAN lattice constants, Å": [6.468, 6.468, 3.505], "r²SCAN bulk modulus, GPa": 194, "supercell": "108 sites, at least 11.2 Å from their images", "formation energy, eV per atom": {"r²SCAN": -0.69, "PBEsol": -0.76, "RPBE": -0.66, "optB86b-vdW": -0.67}, "r²SCAN mean Bader charges, e": {"Pd": -0.38, "Si": 0.77}, "r²SCAN chemical potentials, in eV from the pure elements'": {"Pd-rich": {"Pd": 0.0, "Si": -2.08}, "Si-rich": {"Pd": -1.04, "Si": 0.0}}}, "sites": {"on the Pd site": {"solution energy, eV": {"against pure Pd": {"r²SCAN": 0.34, "PBEsol": 0.31, "RPBE": 0.27, "optB86b-vdW": 0.28}, "Pd-rich": {"r²SCAN": 0.34, "PBEsol": 0.31, "RPBE": 0.27, "optB86b-vdW": 0.28}, "Si-rich": {"r²SCAN": -0.7, "PBEsol": -0.84, "RPBE": -0.72, "optB86b-vdW": -0.74}}, "agreement": "r²SCAN, PBEsol, RPBE and optB86b-vdW put its value against pure Pd from 0.27 to 0.34 eV, a spread of 21% of r²SCAN's value.", "in r²SCAN": {"guest's nearest atoms' distances, Å": {"Si": [2.34, 2.34, 2.35, 2.35], "Pd": [2.75, 2.75, 2.76, 2.76, 2.77, 2.77, 2.91, 2.91]}, "guest's Bader charge, e": -0.16, "guest's Bader volume, Å³": 11.4, "guest's moment, μB": 0.0, "relaxation volume, Å³": -4.5, "those distances in the perfect crystal, Å": {"Si": [2.41, 2.41, 2.45, 2.45], "Pd": [2.82, 2.82, 2.85, 2.85, 2.85, 2.85, 2.96, 2.96]}, "guest's distance from the site, Å": 0.03, "largest move of a host atom, Å": 0.14, "strain energy of the fixed cell, eV": 0.01, "atoms around the guest (x y z from it, Å)": "Si -1.50 -1.80 0.00; Si -1.50 1.80 0.00; Si 1.60 0.00 -1.71; Si 1.60 0.00 1.71; Pd 0.31 -2.12 1.72; Pd 0.30 2.12 -1.73; Pd 0.31 2.13 1.73; Pd 0.31 -2.13 -1.72; Pd -2.18 0.01 1.72; Pd -2.18 0.00 -1.72; Pd 2.49 1.50 0.00; Pd 2.50 -1.50 0.00", "each Wyckoff site's energy over the lowest, with the quicker settings, eV": [["3f", 0.0], ["3g", 0.39]]}}, "on the Si site": {"solution energy, eV": {"against pure Si": {"r²SCAN": 2.01, "PBEsol": 2.55, "RPBE": 1.88, "optB86b-vdW": 2.16}, "Pd-rich": {"r²SCAN": -0.07, "PBEsol": 0.26, "RPBE": -0.1, "optB86b-vdW": 0.14}, "Si-rich": {"r²SCAN": 2.01, "PBEsol": 2.55, "RPBE": 1.88, "optB86b-vdW": 2.16}}, "agreement": "r²SCAN, PBEsol, RPBE and optB86b-vdW put its value against pure Si from 1.88 to 2.55 eV, a spread of 33% of r²SCAN's value.", "in r²SCAN": {"guest's nearest atoms' distances, Å": {"Si": [2.32], "Pd": [2.49, 2.49, 2.5, 2.78, 2.78, 2.78, 2.83, 2.84, 2.84]}, "guest's Bader charge, e": 0.11, "guest's Bader volume, Å³": 11.9, "guest's moment, μB": 0.8, "relaxation volume, Å³": 3.4, "those distances in the perfect crystal, Å": {"Pd": [2.41, 2.41, 2.41, 2.65, 2.65, 2.65, 2.65, 2.65, 2.65]}, "guest's distance from the site, Å": 0.18, "largest move of a host atom, Å": 1.01, "strain energy of the fixed cell, eV": 0.0, "atoms around the guest (x y z from it, Å)": "Si 0.00 0.00 2.32; Pd 0.85 2.33 -0.17; Pd 1.59 -1.91 -0.18; Pd -2.45 -0.42 -0.17; Pd 2.25 0.50 1.55; Pd -1.55 1.70 1.56; Pd -0.70 -2.20 1.55; Pd -1.33 1.58 -1.94; Pd 2.04 0.38 -1.94; Pd -0.70 -1.95 -1.94; Si 0.00 0.00 -3.50", "each Wyckoff site's energy over the lowest, with the quicker settings, eV": [["2c", 0.0], ["1b", 0.92]]}}, "added, as an interstitial": {"solution energy, eV": {"r²SCAN": 0.44, "PBEsol": 0.58, "RPBE": 0.36, "optB86b-vdW": 0.5}, "agreement": "r²SCAN, PBEsol, RPBE and optB86b-vdW put it from 0.36 to 0.58 eV, a spread of 50% of r²SCAN's value.", "in r²SCAN": {"form": "The guest is on a site of Pd, 0.09 Å from its centre. Empty or shared site: Pd (5.9 Å from the guest). An atom of Pd (4.6 Å from the guest) lies off the sites, 2.39 Å from an atom of Si. An atom of Pd (5.3 Å from the guest) lies off the sites, 2.36 Å from an atom of Si.", "guest's nearest atoms' distances, Å": {"Si": [2.3, 2.31, 2.36, 2.42], "Pd": [2.63, 2.71, 2.73, 2.74, 2.77, 2.82, 2.88, 2.91]}, "guest's Bader charge, e": -0.15, "guest's Bader volume, Å³": 11.3, "guest's moment, μB": 0.0, "relaxation volume, Å³": 13.1, "atoms around the guest (x y z from it, Å)": "Si -1.49 -1.75 -0.02; Si 1.63 0.01 -1.64; Si 1.53 0.08 1.79; Si -1.57 1.84 -0.03; Pd -0.13 1.91 1.81; Pd 0.24 2.11 -1.68; Pd 0.19 -2.05 1.79; Pd 0.38 -2.12 -1.69; Pd -2.18 0.11 -1.70; Pd -2.18 -0.10 1.80; Pd 2.49 -1.44 0.13; Pd 2.45 1.57 0.07; Pd -0.03 0.01 -3.50", "strain energy of the fixed cell, eV": 0.07}}}, "compared": {"Pd-rich": {"lowest of these sites": {"r²SCAN": "Si site", "PBEsol": "Si site", "RPBE": "Si site", "optB86b-vdW": "Si site"}, "each route's highest saddle over the guest on its lowest site, eV": {"as an interstitial": {"r²SCAN": 2.27, "PBEsol": 2.24, "RPBE": 1.99, "optB86b-vdW": 2.07}, "by Pd vacancies": {"r²SCAN": 3.07, "PBEsol": 3.08, "RPBE": 2.8, "optB86b-vdW": 2.92}}, "lowest of these routes": {"r²SCAN": "as an interstitial", "PBEsol": "as an interstitial", "RPBE": "as an interstitial", "optB86b-vdW": "as an interstitial"}}, "Si-rich": {"lowest of these sites": {"r²SCAN": "Pd site", "PBEsol": "Pd site", "RPBE": "Pd site", "optB86b-vdW": "Pd site"}, "each route's highest saddle over the guest on its lowest site, eV": {"as an interstitial": {"r²SCAN": 2.9, "PBEsol": 3.34, "RPBE": 2.61, "optB86b-vdW": 2.95}, "by Pd vacancies": {"r²SCAN": 1.62, "PBEsol": 1.89, "RPBE": 1.43, "optB86b-vdW": 1.77}}, "lowest of these routes": {"r²SCAN": "by Pd vacancies", "PBEsol": "by Pd vacancies", "RPBE": "by Pd vacancies", "optB86b-vdW": "by Pd vacancies"}}}, "notes_on_the_results": {"doubts": ["The route as an interstitial has doubts, which its own record lists."]}, "run_times": ["r²SCAN relaxation of the perfect supercell, in our DFT code (108 atoms): 83 s on 16 vCPUs (AMD EPYC).", "r²SCAN single points at the full cutoff, on the fine mesh with a search for lower electronic states, and on the coarse mesh, in our DFT code, 7 runs (108 to 109 atoms): 33 to 81 s each on one H100.", "single points in PBEsol, RPBE, optB86b-vdW, in our DFT code, 4 runs (108 to 109 atoms): 16 to 37 s each on one H100.", "relaxations of a reference crystal or molecule in each functional, in our DFT code, 8 runs (1 to 9 atoms): 6 to 66 s each on 8 vCPUs (AMD EPYC, AMD EPYC 9755, Intel Xeon).", "a search for single sites' forms with the learned potential PET-OMat-S 1.0, which only proposes structures, 2 runs (108 atoms): 108 to 148 s each on 4 vCPUs (AMD EPYC).", "r²SCAN relaxations of one site, in our DFT code, 2 runs (108 atoms): 470 to 3,318 s each on 8 vCPUs (AMD EPYC 9755).", "a search for forms and paths with the learned potential PET-OMat-S 1.0, which only proposes structures, 2 runs (109 atoms): 862 to 898 s each on 8 vCPUs (Intel Xeon).", "a stretch of the search for the lowest path, which is many r²SCAN relaxations and elastic bands, in our DFT code (109 atoms): 769 s on one H100."]}